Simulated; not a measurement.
{"formula": "Nb5Mo4Co", "space_group": "P4/mmm", "property": "magnetic ground state among collinear orders", "method": {"name": "r²SCAN", "program": "dft", "known_error": "On metals of V to Ni other than oxides and halides in our tests, it told rightly whether a magnet has a net moment or is an antiferromagnet in 82 of 96, made strong magnets' net moments 14% too large on average, and gave moments to 13 of 22 that have no magnetic order. Its competing phases and elements may have used any of our builds. Put on one zero, their energies agreed within 0.13 meV per atom in nine of ten, but about one magnetic run in fifty ended in another state."}, "notes": ["The moments are spins alone, and a site's is that within a sphere whose radius is about 0.4 of its atom's shortest bond.", "A label such as Nb3 counts that element's sites, in the structure's order.", "The polarisation is averaged over about 0.1 eV.", "Moments that are too large can reverse the polarisation's sign, as they do in iron.", "r²SCAN puts the magnetic metals Cr, Fe and Co too low in energy beside many of their compounds, so one that has been made can seem unstable, most of all where that element is among its competing phases.", "In our tests r²SCAN made most magnetic metals' net moments too large, a few by over half. A weak moment can be several times too large, and even a large one may not be real."], "caution": "Some of these results are doubtful; see the notes after them.", "structure": {"cell": {"a": 3.21, "c": 15.828}, "sites": [["Nb", "1a", 0, 0, 0], ["Nb", "2g", 0, 0, 0.2045], ["Nb", "2g", 0, 0, 0.4054], ["Mo", "2h", 0.5, 0.5, 0.1015], ["Mo", "2h", 0.5, 0.5, 0.3059], ["Co", "1d", 0.5, 0.5, 0.5]], "relaxed_in": "r²SCAN", "starting_structure": "a calculated one from the Alexandria database"}, "values": {"magnetic_order": "ferromagnetic", "kind_of_order_is_decided_in_this_method": false, "net_moment_μB_per_formula_unit": 1.47, "magnetisation_T": 0.11, "site_moments_μB": {"Nb3": 0.03, "Mo2": -0.04, "Co": 1.66}, "spin_polarisation_at_fermi_level_percent": 17, "list_of_orders": [{"order": "parallel spins", "energy_meV_per_magnetic_atom": 0}, {"order": "spins opposed in none of the Co–Co pairs at 3.21 Å, none at 4.54 Å and all at 15.81 Å", "energy_meV_per_magnetic_atom": 3.9}, {"order": "spins opposed in half of the Co–Co pairs at 3.21 Å, half at 4.54 Å and none at 15.81 Å", "energy_meV_per_magnetic_atom": 17.4}, {"order": "spins opposed in 1/4 of the Co–Co pairs at 3.21 Å, half at 4.54 Å and none at 15.81 Å", "energy_meV_per_magnetic_atom": 20}, {"order": "spins opposed in all of the Co–Co pairs at 3.21 Å, none at 4.54 Å and all at 15.81 Å", "energy_meV_per_magnetic_atom": 36}]}, "ground_state": {"method": "r²SCAN", "program": "dft", "energy_above_hull_meV_per_atom": 25}, "notes_on_the_results": {"notes": ["By their coarse meshes of k-points, the list's energies can be several meV off.", "The magnetic order is undecided, since the lowest states are too close to rank with confidence. One of them has opposed spins and no net moment, and the values are for another.", "This is the lowest state found from nine collinear starts. The list's distances and energies, per Co, are from rougher runs with fewer k-points, on the structure relaxed from parallel spins. With the two compared states relaxed and with the full k-points, the best other state lies 0.5 meV per Co higher. The list leaves out further states, from +30 up."]}}